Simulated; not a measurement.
{"formula": "Ca2TiO4", "space_group": "Pnma", "property": "point defect", "of": {"defect": "F on O's site", "site": ["O", "8d", 0.1633, 0.5397, 0.2802]}, "method": {"name": "r²SCAN supercell at one k-point, searched from several starting structures in PBEsol, corrected for its size, and set against HSE06's band edges", "program": "VASP 6.6.1, with our DFT code for the band edges and the permittivity, and pydefect 0.10.1 for the correction"}, "notes": ["Charges from +1 to −1 were calculated, in a supercell of 112 atoms whose images lie 12.7 Å apart. There, at one mean-value k-point, away from Γ, VASP relaxed twelve defect structures with PBEsol, and then, with r²SCAN, the best at each charge that the defect held. A relaxation stops, often at its first step in the second functional, once it is predicted to gain under 4 meV more in the first or 8 meV in the second, and that gain is counted. One that runs out of steps may have up to 50 meV left. The size correction (after Kumagai and Oba) uses a static permittivity of 8.2 to 8.6 by axis. Of three sites it is on the one that is lowest at a charge of +1, by 0.06 and 0.15 eV in PBEsol. Its other charges were started only there, and on another site its levels may differ.", "The remaining notes are on the crystal's structure and ground state.", "In a wide-gap oxide of Ti, V, Nb, Ta, Mo or W, the gap in r²SCAN is typically 0 to 15% below the measured edge of absorption, by our tests."], "caution": "Some of these results are doubtful; see the notes after them.", "structure": {"cell": {"a": 11.356, "b": 6.754, "c": 5.39}, "sites": [["Ca", "4a", 0, 0, 0], ["Ca", "4c", 0.2223, 0.25, 0.4929], ["Ti", "4c", 0.4038, 0.25, 0.9351], ["O", "4c", 0.0479, 0.25, 0.7152], ["O", "4c", 0.4071, 0.25, 0.2755], ["O", "8d", 0.1633, 0.5397, 0.2802]], "relaxed_in": "r²SCAN", "starting_structure": "a guess, made by putting other elements into another crystal's structure, and relaxing or resizing it with learned potentials"}, "values": {"host_band_gap_eV": 5.83, "stable_charges": [1, 0, -1], "transition_levels": [{"charges": "+1/0", "above_valence_band_eV": 4.51, "below_conduction_band_eV": 1.32}, {"charges": "0/-1", "above_valence_band_eV": 5.31, "below_conduction_band_eV": 0.52}], "formation_energy_with_fermi_level_at_valence_band_top_eV": {"+1": -3.18, "0": 1.33, "-1": 6.64}, "formation_energy_with_fermi_level_in_mid_gap_eV": -0.26, "growth_for_these_energies": {"favours_the_defect": "most", "chemical_potentials_from_elements_at_0_K_eV": {"F": -5.76, "O": -5.22}, "in_equilibrium_with": ["solid CaO from the Materials Project", "solid CaF₂ from the Materials Project", "solid TiO from the Materials Project"]}, "unpaired_electrons": {"+1": 0, "0": 1, "-1": 0}, "capture_of_a_carrier": {"charge_before": 0, "captures": "hole", "zero_phonon_line_eV": 4.51, "relaxation_energy_eV": 1.28, "mean_phonon_energy_meV": 68, "huang_rhys_factor": 18.9, "classical_barrier_to_nonradiative_capture_eV": 2.03, "emission_peak_if_radiative_eV": 3.23, "emission_width_at_300_K_eV": 0.75}}, "ground_state": {"method": "r²SCAN", "program": "our DFT code", "energy_above_hull_meV_per_atom": 0, "magnetic_order": "none"}, "notes_on_the_results": {"notes": ["Aligned by the mean electrostatic potential, HSE06's valence-band top lies 0.69 eV below r²SCAN's, and its conduction-band bottom 0.40 eV above r²SCAN's, whose gap is 4.74 eV with the supercell's settings. Unless it is said below, a deep level stays put while those edges move, so its depth changes by that edge's shift.", "At a charge of +1, it has 1 Ti at 1.94 Å and 1 Ca at 2.45 Å, where O had 1 Ti at 1.82 Å and 1 Ca at 2.36 Å. At a charge of 0, with one unpaired electron and 84% of the atoms' spin on one Ti, it has 1 Ti at 2.11 Å and 3 Ca at 2.33 to 2.62 Å, where O had 1 Ti at 1.82 Å and 3 Ca at 2.36 to 2.47 Å. At a charge of −1, it has 3 Ca at 2.26 to 2.46 Å, where O had 1 Ti at 1.82 Å and 3 Ca at 2.36 to 2.47 Å (of which 1 Ti is now 3.26 Å away), and lies 0.9 Å off the site.", "At a charge of 0 the defect can capture a hole from the valence-band top, which frees 4.51 eV. The atoms then move, by 1.9 amu^½ Å in mass-weighted distance, and give 1.28 eV to phonons, so the emission peaks at 3.23 eV. Of that relaxation, 0.30 eV is the correction for the cell's size, mostly for the ions' polarisation beyond it. The motion and its forces are only those within the cell. By the forces that set off that motion, the phonons' mean energy is 68 meV, and so the Huang–Rhys factor is 19. That makes the band 0.70 eV wide at half its height in the cold, and 0.75 eV at 300 K. The two states' parabolas cross 2.0 eV up, which is the classical barrier to capture without light. Any error in HSE06's gap passes into these energies. Stiff modes rule the phonons' mean energy, so the Huang–Rhys factor is a lower bound. The hole is taken from its band's edge, though by this method it first traps itself in this crystal, by 0.49 eV, which would lower the zero-phonon line by as much. In our tests in GaN, this method's emission peaks were 0.15 to 0.9 eV too low.", "F₂ and O₂ are taken as no richer than at 1000 K and 1 bar, and all else is at 0 K. With the Fermi level less than 3.18 eV above the valence-band top its energy is below zero, so it would form until it had pushed the Fermi level back.", "By this method, the last electron at a charge of −1 is bound hardly more deeply, if at all, than one that traps itself in the perfect crystal, which gains 0.63 eV with its self-interaction avoided. So it may belong or pass to the host, and that charge may not be stable. Only the nearest neighbours are listed, so longer bonds may be left out. In such a compound of Ti, HSE06's gap may be too wide as well as too narrow, and the levels' depths err with it. The edges' error also passes into the formation energies of charged states, and of those with a shallow or localised carrier."], "on_the_method": {"known_error": "Twenty donors' levels were 0.15 eV from measured ones on average, but the seven deeper than 0.1 eV were 0.4 off and the worst 1.4; formation energies were 0.5 eV off for Schottky and Frenkel pairs, nearly all in halides, and a like calculation of neutral oxygen vacancies was 0.8 eV off."}}, "run_times": {"this_property": ["Our DFT code, r²SCAN single point (28 atoms, 24 k-points): 15 s on 4 vCPUs (AMD EPYC).", "Our DFT code, HSE06 single point (28 atoms, 18 k-points): 84 s on 16 vCPUs (AMD EPYC).", "Our DFT code, r²SCAN single point with band energies (28 atoms, 64 k-points, bands at 4 k-points): 12 s on 16 vCPUs (AMD EPYC).", "Our DFT code, r²SCAN DFPT Γ-point phonons, permittivity and Born charges with their ground state (28 atoms, 24 k-points, further k-points of its own for the field's response): 58 s on 16 vCPUs (AMD EPYC).", "pydefect, finite-size charge corrections, 13 runs: 2 to 3 s each on 4 vCPUs (AMD EPYC), summing to 31 s.", "Its runs, timed or not, include those on the perfect crystal, and any on an element, but not those behind its hull of competing phases."]}}